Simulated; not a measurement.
{"formula": "Sc2GeO5", "space_group": "C2/c", "property": "electric field gradients and quadrupole couplings", "method": {"name": "r²SCAN", "program": "dft", "known_error": "In our tests on 74 crystals, 83 quadrupole couplings of various elements lay typically 10% from the measured ones, and within 25% four times in five, though small ones can be far off."}, "notes": ["The gradients are for atoms at rest. Vzz is the tensor's principal value of largest size. A coupling is the size of eQVzz/h, for the isotope's tabulated quadrupole moment Q (Stone, IAEA, INDC(NDS)-0833, 2021). A site's number counts its element's sites in the structure's order.", "The remaining notes are on the crystal's structure and ground state.", "A crystal with this formula and space group has been made, but this one began from another, predicted structure, and needn't have the same arrangement of atoms.", "The gap in r²SCAN is typically 20 to 30% too narrow, by our tests."], "caution": "Some of these results are doubtful; see the notes after them.", "values": {"sites": {"Sc1": {"Vzz_1e21_V_per_m2": 5.87, "asymmetry": 0.14, "Vzz_axis": "at 73° to its shortest bond (to O)", "isotope": "45Sc", "quadrupole_coupling_size_MHz": 31.2, "highest_NQR_line_MHz": 6.68}, "Sc2": {"Vzz_1e21_V_per_m2": -4.66, "asymmetry": 0.56, "Vzz_axis": "at 40° to its shortest bond (to O)", "isotope": "45Sc", "quadrupole_coupling_size_MHz": 24.8, "highest_NQR_line_MHz": 5.13}, "Ge": {"Vzz_1e21_V_per_m2": 2.69, "asymmetry": 0.87, "isotope": "73Ge", "quadrupole_coupling_size_MHz": 12.7, "highest_NQR_line_MHz": 1.99}, "O1": {"Vzz_1e21_V_per_m2": 1.83, "asymmetry": 0.74, "isotope": "17O", "quadrupole_coupling_size_MHz": 1.13, "highest_NQR_line_MHz": 0.313}, "O2": {"Vzz_1e21_V_per_m2": 7.57, "asymmetry": 0.36, "isotope": "17O", "quadrupole_coupling_size_MHz": 4.69, "highest_NQR_line_MHz": 1.37}, "O3": {"Vzz_1e21_V_per_m2": 7.63, "asymmetry": 0.39, "isotope": "17O", "quadrupole_coupling_size_MHz": 4.72, "highest_NQR_line_MHz": 1.38}, "O4": {"Vzz_1e21_V_per_m2": 8.72, "asymmetry": 0.24, "isotope": "17O", "quadrupole_coupling_size_MHz": 5.4, "highest_NQR_line_MHz": 1.6}, "O5": {"Vzz_1e21_V_per_m2": 7.67, "asymmetry": 0.35, "isotope": "17O", "quadrupole_coupling_size_MHz": 4.75, "highest_NQR_line_MHz": 1.39}}}, "structure": {"cell": {"a": 13.959, "b": 6.533, "c": 10.139, "beta": 120.41}, "sites": [["Sc", "8f", 0.0476, 0.2521, -0.0041], ["Sc", "8f", 0.1384, 0.3808, 0.3477], ["Ge", "8f", 0.1824, 0.1022, 0.8117], ["O", "8f", 0.0108, 0.4025, 0.3894], ["O", "8f", 0.0748, 0.0344, 0.6302], ["O", "8f", 0.131, 0.3058, 0.8701], ["O", "8f", 0.1981, 0.3346, 0.1933], ["O", "8f", 0.2028, 0.0902, 0.4412]], "relaxed_in": "r²SCAN", "starting_structure": "a calculated one from the Alexandria database"}, "ground_state": {"method": "r²SCAN", "program": "dft", "energy_above_hull_meV_per_atom": 44, "magnetic_order": "none"}, "notes_on_the_results": {"notes": ["Where the asymmetry is near 1, Vzz's sign and axis say little.", "The remaining notes are on the crystal's structure and ground state.", "The crystal lies 44 meV per atom above another structure of this formula, one from the Materials Project in space group C2/c too but with its atoms arranged differently."]}, "run_times": {"this_property": ["r²SCAN single point with electric field gradients (32 atoms, 108 k-points): 13 s on 16 vCPUs (AMD EPYC)."]}}